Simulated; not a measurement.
{"formula": "LiBH4", "space_group": "P6_3mc", "property": "Bader charges", "method": {"name": "r²SCAN, with Bader's analysis of the density", "program": "our DFT code", "known_error": "In our tests on over 100 crystals, our DFT code's and VASP's mean charges of an element differed by 0.01 e in the median, and by about 0.3 e at most, in perchlorates, where our DFT code's match a calculation with all the electrons."}, "notes": ["A Bader charge is not an oxidation state: in a salt it's usually smaller, and in an alloy it also counts how the atoms share the space.", "Our own script averages the atoms' charges, and gives any maximum of the density on a bond between two like atoms of a non-metal or metalloid to those atoms.", "The remaining notes are on the crystal's structure and ground state.", "A real form can lie above another if it is made at high pressure or temperature. DFT can also misrank two forms, as r²SCAN puts rutile above anatase, and hcp Co above bcc.", "The gap in r²SCAN is typically 20 to 30% too narrow, by our tests."], "caution": "The crystal's structure or ground state is in some doubt; see the notes after the results.", "values": {"mean_charges_e": {"Li": 0.91, "B": 1.77, "H": -0.67}, "mean_basin_volumes_Å3": {"Li": 3.9, "B": 4.3, "H": 11.3}}, "structure": {"cell": {"a": 4.186, "c": 7.231}, "sites": [["Li", "2b", "1/3", "2/3", 0], ["B", "2b", "1/3", "2/3", 0.4281], ["H", "2b", "1/3", "2/3", 0.2606], ["H", "6c", 0.1757, 0.8243, 0.4852]], "relaxed_in": "r²SCAN", "starting_structure": "a calculated one from the Materials Project"}, "ground_state": {"method": "r²SCAN", "program": "our DFT code", "energy_above_hull_meV_per_atom": 35, "magnetic_order": "none"}, "notes_on_the_results": {"notes": ["The basins leave out 2% of the cell, where the density is under 0.001 electrons per bohr³.", "The remaining notes are on the crystal's structure and ground state.", "The crystal lies 35 meV per atom above another structure of this formula, one from the Materials Project in space group Pnma."]}, "run_times": {"this_property": ["Our DFT code, r²SCAN single point with Bader charges (12 atoms, 405 k-points): 6 s on 4 vCPUs (AMD EPYC)."]}}